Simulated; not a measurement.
{"formula": "NbMo2Te6", "space_group": "C2/m", "property": "orbital make-up of the electronic states", "method": {"name": "r²SCAN+rVV10, with Löwdin's projections of the states", "program": "our DFT code", "known_error": "In our tests on 61 crystals, our DFT code and VASP agreed within 0.05 eV on a centre and 1 point on a share nine times in ten, but another choice of orbitals often changes a share by 10 to 60% of itself, and typically moves a centre by 0.1 eV, or by 0.3 for an early metal's d and 0.7 for a metal's p."}, "notes": ["Our DFT code projects the states on free atoms' orbitals, made orthogonal by Löwdin's method, and our own script averages over energy, so counts and shares are approximate.", "A shell's centre is the mean energy of the middle 80% of its filled states, over all its element's atoms, and its marks are the means around their 10% and 90% points. Its count includes its share of the bonds, so a formally empty shell has one too.", "Energies are from the Fermi level, and states are counted down to −17 eV. A shell may have gaps between its marks, so its centre is a mean and needn't be a level. Weight in a distant band can pull a mark far out, and the centre too.", "Densities of states are of both spins, and are converged to about 5%, except beside narrow peaks and in dips. Those at the Fermi level are averaged over about 0.1 eV, so beside a steep edge they take in its tail.", "The rest of the states lies in shells that aren't named, such as most elements' outer s, or in no orbital, as between the atoms. Most metals' empty p shells aren't projected on, so their neighbours' counts and shares take in part of that weight.", "These states are calculated without spin–orbit coupling, which would split Te 5p."], "caution": "The crystal's structure or ground state is in some doubt; see the notes after the results.", "structure": {"cell": {"a": 17.662, "b": 3.584, "c": 8.265, "beta": 113.94}, "sites": [["Nb", "2a", 0, 0, 0], ["Mo", "4i", 0.3198, 0, 0.6378], ["Te", "4i", 0.1623, 0, 0.5934], ["Te", "4i", 0.1704, 0, 0.0952], ["Te", "4i", 0.4956, 0, 0.7402]], "relaxed_in": "r²SCAN+rVV10", "starting_structure": "a calculated one from the Alexandria database"}, "values": {"filled_shells": {"Nb 4d": {"electrons_per_atom": 4.2, "centre_eV": -2.99, "lower_mark_eV": null, "upper_mark_eV": -0.8}, "Mo 4d": {"electrons_per_atom": 5.4, "centre_eV": -2.6, "lower_mark_eV": -6.2, "upper_mark_eV": -0.7}, "Te 5s": {"electrons_per_atom": 1.8, "centre_eV": -11.65, "lower_mark_eV": -12.7, "upper_mark_eV": -7.4}, "Te 5p": {"electrons_per_atom": 4.1, "centre_eV": -3.36, "lower_mark_eV": -5.4, "upper_mark_eV": -1.2}}, "states_at_the_fermi_level_per_eV_per_atom": 0.058, "mean_states_per_eV_per_atom_in_ranges_from_the_fermi_level": {"−1.5 to 0 eV": 0.55, "−0.3 to 0 eV": 0.16, "0 to 0.3 eV": 0.33, "0 to 1.5 eV": 0.75}, "shares_at_the_fermi_level_percent": {"Mo 4d": 41, "Te 5p": 39, "Nb 4d": 16, "Te 5s": 1, "the rest": 3}, "states_at_the_fermi_level_per_eV_per_atom_of_its_element": {"Nb 4d": 0.086, "Mo 4d": 0.11, "Te 5s": 0.001, "Te 5p": 0.034}}, "ground_state": {"method": "r²SCAN+rVV10", "program": "our DFT code", "energy_above_hull_meV_per_atom": 91, "magnetic_order": "antiferromagnetic"}, "notes_on_the_results": {"notes": ["Part of Nb 4d lies far down, among the s bands, which pull its lower mark down to −7.4 eV, so that isn't given as a value.", "Within 1.5 eV of the Fermi level the density of states, per eV and atom and averaged over about 0.1 eV, is highest (1.06) at +1.05 eV. Within 1.5 eV of the Fermi level it is lowest (0.058) at the Fermi level.", "The remaining notes are on the crystal's structure and ground state.", "Only some starts reach its moments, and DFT often gives such a metal moments that the real one lacks, so this one's may not be real.", "The ground state's bands, in r²SCAN+rVV10, touch or overlap only slightly, and that functional can close a real gap."]}, "run_times": {"this_property": ["Our DFT code, r²SCAN+rVV10 single point with density of states (18 atoms, 150 k-points, 792-point k-mesh for the density of states, spin-polarised): 7.9 min on 16 vCPUs (Intel Xeon)."]}}